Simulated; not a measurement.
{"formula": "Pt2RhSb", "space_group": "Cmmm", "property": "band gap", "method": {"name": "HSE06, without phonons or spin–orbit coupling, but for the values that name the coupling", "program": "dft", "known_error": "In our tests HSE06 closed several narrow gaps, of up to 0.3 eV, and an optical one of 0.75 eV. A zero can also be false where the real crystal has a lower symmetry."}, "caution": "The crystal's structure or ground state is in some doubt; see the notes after the results.", "structure": {"cell": {"a": 5.401, "b": 6.504, "c": 3.729}, "sites": [["Pt", "4e", 0.25, 0.25, 0], ["Rh", "2c", 0.5, 0, 0.5], ["Sb", "2d", 0, 0, 0.5]], "relaxed_in": "r²SCAN", "starting_structure": "a calculated one from the Alexandria database"}, "values": {"band_gap_eV": 0.0, "band_gap_with_spin_orbit_eV": 0.0}, "ground_state": {"method": "r²SCAN", "program": "dft", "energy_above_hull_meV_per_atom": 83, "band_gap_eV": 0.0, "band_gap_with_spin_orbit_eV": 0.0, "magnetic_order": "none"}, "notes_on_the_results": {"notes": ["When HSE06 is made self-consistent with spin–orbit coupling, there is still no gap.", "The remaining notes are on the crystal's structure and ground state.", "Started from a learned potential's guess instead, DFT relaxes the crystal into another form, with space group P4/mmm and 16.06 Å³ per atom, which is 19 meV per atom lower, and which the energy above the hull doesn't count."]}, "run_times": {"this_property": ["HSE06 single point with band energies (4 atoms, 250 k-points, bands at 10 k-points): 13 s on 16 vCPUs (Intel Xeon).", "r²SCAN+SOC single point with band energies (4 atoms, 448 k-points, with a search for the band edges over many further k-points): 9 s on 16 vCPUs (Intel Xeon).", "HSE06+SOC single point with band energies (4 atoms, 250 k-points, bands at 4 k-points): 83 s on 16 vCPUs (Intel Xeon).", "Together these used 28 vCPU-minutes."]}}